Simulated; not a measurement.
{"formula": "ZnFeSnO4", "space_group": "P4_122", "property": "refractive index and optical absorption", "method": {"name": "r²SCAN+U by independent particles, moved to HSE06's gap, without excitons, local fields, phonons or spin–orbit coupling", "program": "dft", "known_error": "We have no test on magnets, and in our tests on 54 other crystals with direct gaps over 1.2 eV, it missed the refractive index measured below the gap by 3% on average."}, "notes": ["In a magnet one shift for all transitions is crude, and those within an ion's own shell, which colour many such crystals, are missing.", "The onsets share the error of HSE06's gap. In our tests on 44 magnetic insulators of 3d metals, HSE06 missed the measured gap, mostly an edge of absorption, by 0.7 eV on average, and was usually too wide.", "The remaining notes are on the crystal's structure and ground state.", "In our tests on oxides, the gap in r²SCAN with a U missed measured ones by 0.5 eV on average, and was about as often too wide as too narrow.", "r²SCAN+U can choose the wrong magnetic order, or give one to a crystal that really has none."], "caution": "Some of these results are doubtful; see the notes after them.", "structure": {"cell": {"a": 6.199, "c": 8.56}, "sites": [["Zn", "4c", 0.256, 0.256, 0.375], ["Fe", "4a", 0, 0.2301, 0], ["Sn", "4b", 0.5, 0.234, 0], ["O", "8d", 0.0082, 0.2598, 0.7544], ["O", "8d", 0.2605, 0.4761, 0.9912]], "relaxed_in": "r²SCAN+U (U = 2.5 eV on Fe)", "starting_structure": "a calculated one from the Open Quantum Materials Database"}, "values": {"refractive_index_at_long_wavelengths": 2.0, "electronic_permittivity": 4.01, "refractive_index_at_589_nm": 2.07, "refractive_index_at_589_nm_by_polarisation": {"across c": 2.07, "along c": 2.06}, "birefringence_at_long_wavelengths": 0.006, "birefringence_at_589_nm": 0.008, "abbe_number": null, "onset_of_direct_absorption_at_1_per_μm_eV": 2.93, "onset_above_band_gap_eV": 1.8, "onset_of_direct_absorption_at_10_per_μm_eV": 3.93, "direct_absorption_at_589_nm_per_μm": 0.17, "efficiency_of_an_ideal_solar_cell_0.5_μm_thick_by_direct_absorption_percent": 5.7}, "ground_state": {"method": "r²SCAN+U", "program": "dft", "energy_above_hull_meV_per_atom": 0, "magnetic_order": "antiferromagnetic"}, "notes_on_the_results": {"notes": ["Every transition is moved up by 0.48 eV, which makes the least direct gap 1.13 eV, as in HSE06. That is also its band gap.", "The transition across r²SCAN+U's least direct gap is forbidden or nearly so: its Kane energy 2|p|²/m is under 0.01 eV. The first transition at that point whose mean Kane energy is 1 eV or more lies 2.24 eV higher.", "Direct absorption that is under 1 per μm, but can still matter in a thick piece, begins at the least direct gap of 1.13 eV.", "The polarisations' onsets lie close together: their spread, from where one reaches 1 per μm to where all do, is 0.07 eV.", "Light of 589 nm lies above the direct gap, so the index there is the real part of a complex one, which we haven't tested and which can change fast with the wavelength. The mean index rises by 0.0521 from 656 to 486 nm, for an Abbe number of 20.5, which doesn't count, since the crystal absorbs at or near those wavelengths.", "Sunlight (AM1.5G) offers 43.5 mA/cm² above the band gap of 1.13 eV, of which a film 500 nm thick on a mirror, with no reflection at its front, absorbs 7.9. With only the radiative loss of a perfect absorber with that gap, a film's efficiency would be 5.7%.", "The remaining notes are on the crystal's structure and ground state.", "The lowest calculated mixture of competing phases rests on the fitted energy of Fe, with which that metal's compounds are usually off by 0.1 eV for each of its atoms, and seldom by over 0.3. Alloys and other metal-rich compounds of Fe are left out in r²SCAN+U, and one of them might lower the mixture."]}, "run_times": {"this_property": ["HSE06 single point with band energies, 2 runs (56 atoms, 8 k-points, bands at 3 k-points, spin-polarised): 2.1 min each on 32 vCPUs (AMD EPYC).", "PBEsol+U single point, 2 runs (56 atoms, 4 k-points, spin-polarised): 19 to 21 s each on 4 vCPUs (AMD EPYC).", "PBEsol+U search for the lowest filling of the orbitals (56 atoms, 4 k-points, spin-polarised, light settings): 55 s on 16 vCPUs (AMD EPYC).", "r²SCAN+U single point with independent-particle optics (56 atoms, 54 k-points, 453 bands, k·p interpolation between the k-points, spin-polarised): 4.1 min on 16 vCPUs (AMD EPYC).", "r²SCAN+U single point with independent-particle optics (56 atoms, 54 k-points, 1 k-point for the optics, 109 empty bands, spin-polarised): 2.7 min on 16 vCPUs (AMD EPYC).", "Together these used 4.4 vCPU-hours."]}}